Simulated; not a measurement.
{"formula": "Zr3Rh5Si2", "space_group": "P4/mbm", "property": "relaxed structure and formation energy", "method": {"name": "r²SCAN", "program": "dft", "known_error": "On alloys and other crystals with few anions or none in our tests, it missed measured formation enthalpies by 0.05 eV per atom and volumes by 1.5% on average. Its competing phases and elements may have used any of our builds. Put on one zero, their energies agreed within 0.13 meV per atom in nine of ten, but about one magnetic run in fifty ended in another state."}, "notes": ["A learned potential took the relaxation's first steps, and DFT finished it. No distortion of lower symmetry was looked for, except any that an order of spins or orbitals brings, so the crystal may be unstable against one.", "The hull is built from a list of measured and predicted phases of these elements, in the same method. Most of those were relaxed by a learned potential and then loosely by DFT, which in a few left the potential's cell as it was.", "In our tests the cohesive energies of 22 transition metals missed by 0.4 eV per atom on average, and a compound carries its elements' errors in proportion.", "The states at the Fermi level are averaged over about 0.1 eV.", "A label such as Zr1 counts that element's sites, in the structure's order.", "The formation energy is relative to ω-Zr (lower in r²SCAN than its usual form), fcc Rh and diamond Si.", "Our list of phases has no other structure of this formula, so none was compared."], "structure": {"cell": {"a": 9.355, "c": 3.636}, "sites": [["Zr", "2a", 0, 0, 0], ["Zr", "4g", 0.173, 0.673, 0], ["Rh", "2c", 0, 0.5, 0.5], ["Rh", "8j", 0.0697, 0.2129, 0.5], ["Si", "4g", 0.376, 0.876, 0]], "relaxed_in": "r²SCAN", "before_relaxation": {"source": "a calculated one from the Alexandria database", "space_group": "P4/mbm", "cell": {"a": 9.422, "c": 3.655}, "sites": [["Zr", "2a", 0, 0, 0], ["Zr", "4g", 0.1729, 0.6729, 0], ["Rh", "2c", 0, 0.5, 0.5], ["Rh", "8j", 0.0692, 0.2122, 0.5], ["Si", "4g", 0.3757, 0.8757, 0]]}}, "values": {"formation_energy_eV_per_atom": -0.962, "energy_above_hull_meV_per_atom": 79, "cohesive_energy_eV_per_atom": 6.32, "band_gap_eV": 0.0, "states_at_fermi_level_per_eV_per_atom": 0.6, "unenhanced_sommerfeld_coefficient_mJ_per_K2_per_mol_of_atoms": 1.42, "density_g_per_cm3": 8.81, "volume_Å3_per_atom": 15.91, "magnetic_order": "none", "dimensions_of_bonding": 3, "is_polar": false, "nearest_neighbours_Å": {"Rh–Si": 2.43, "Zr–Si": 2.69, "Zr–Rh": 2.77}, "neighbours": {"Zr1": "8 Rh at 2.77 Å and 4 Zr at 3.46 Å", "Zr2": "3 Si (1 at 2.69 and 2 at 2.82 Å), 10 Rh (2 at 2.92, 4 at 3.04 and 4 at 3.10 Å) and 4 Zr (2 at 3.46 and 2 at 3.64 Å)", "Rh1": "4 Si at 2.45 Å, 4 Rh at 2.76 Å and 4 Zr at 2.92 Å", "Rh2": "2 Si at 2.43 Å (97° apart), 4 Rh (1 at 2.76, 1 at 2.88 and 2 at 2.96 Å) and 6 Zr (2 at 2.77, 2 at 3.04 and 2 at 3.10 Å)", "Si": "6 Rh (4 at 2.43 and 2 at 2.45 Å) and 3 Zr (1 at 2.69 and 2 at 2.82 Å)"}, "shortest_distances_of_other_pairs_Å": {"Si–Si": 3.28}, "lowest_mixture_of_other_formulas": [{"formula": "Zr2Rh5Si", "space_group": "Pbam", "share_of_atoms": 0.5, "formation_energy_eV_per_atom": -0.973, "structure_is_by_analogy": true}, {"formula": "ZrRhSi", "space_group": "Pnma", "share_of_atoms": 0.412, "formation_energy_eV_per_atom": -1.159, "structure_is_by_analogy": true}, {"formula": "Zr3Rh4", "space_group": "R-3", "share_of_atoms": 0.087, "formation_energy_eV_per_atom": -0.875, "structure_is_from": "Alexandria"}], "energy_above_that_mixture_meV_per_atom": 79}, "notes_on_the_results": {"notes": ["No lower state came from starting with parallel or opposed spins."]}, "run_times": {"relaxation_and_ground_state": ["The learned potential PET-MAD, first guess at the structure, which DFT may not use (20 atoms): 15 s on 4 vCPUs (AMD EPYC).", "r²SCAN single point, 5 runs (20 atoms): from 16 s (108 k-points, light settings) to 49 s (32 k-points, spin-polarised) on 4 vCPUs (Intel Xeon), summing to 2.9 min.", "r²SCAN single point, 6 runs: from 17 s (20 atoms, 108 k-points, spin-polarised, light settings) to 31 s (40 atoms, 54 k-points, spin-polarised, light settings) on 16 vCPUs (Intel Xeon), summing to 2.4 min.", "r²SCAN relaxation (20 atoms, 112 k-points, 5 steps): 12 s on 16 vCPUs (Intel Xeon).", "r²SCAN single point with band energies (20 atoms, 144 k-points, bands at 93 k-points): 31 s on 16 vCPUs (Intel Xeon).", "Together these used 63 vCPU-minutes."]}}